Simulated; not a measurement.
{"title": "HCl breaking the Ge–Ge back bond of (*Ge)₂GeCl₂, on Ge(100)-(2×1), with one Cl on each dimer atom (after 1 Cl₂)", "sort": "cleavage of a back bond", "process": "chemical etching, by neutral molecules or atoms in a vacuum, with no ions, light or solvent", "equation": "(*Ge)₂GeCl₂ + HCl(g) → (*Ge)GeCl₃ + *GeH", "notation": "A star marks an atom that is bound to the rest of the solid, a dot a dangling bond, and (g) one molecule or atom in the gas.", "surface": "Ge(100)-(2×1), with one Cl on each dimer atom. The surface had already been through (*Ge)₂(*GeCl)GeCl + Cl₂(g) → (*Ge)₂GeCl₂ + *GeCl₂. Each earlier step gave the lowest such product that a search found, whatever its barrier.", "molecules": ["HCl, hydrogen chloride"], "series": [{"series": "A molecule breaks one of a surface atom's bonds (the proton's relay: none; the surface: Ge(100)-(2×1), with one Cl on each dimer atom; the site: 1; the bond: to *Ge (a back bond); the atom's end groups: Cl₂; the atom's bonds to the solid: 2; the earlier steps: 1 × Cl₂)", "what_changes": "the etchant", "here": "HCl"}, {"series": "A molecule breaks one of a surface atom's bonds (the etchant: HCl; the proton's relay: none; the atom's end groups: Cl₂; the atom's bonds to the solid: 2; the earlier steps: 1 × Cl₂; the kind of bond: one to the solid)", "what_changes": "the surface and its site, and where an atom has unlike bonds the one that breaks", "here": "Ge(100)-(2×1), with one Cl on each dimer atom; site 1; (*Ge)₂GeCl₂; bond to *Ge (a back bond)"}, {"series": "A molecule breaks one of a surface atom's bonds (the etchant: HCl; the proton's relay: none; the surface: Ge(100)-(2×1), with one Cl on each dimer atom; the site: 1; the atom's end groups at first: Cl; the kind of bond: one to the solid; the earlier steps' gas: Cl₂)", "what_changes": "the number of earlier steps on that atom, and where an atom has unlike bonds the one that breaks", "here": "1, (*Ge)₂GeCl₂, bond to *Ge (a back bond)"}, {"series": "A molecule breaks one of a surface atom's bonds (the etchant: HX; the proton's relay: none; the surface: Ge(100)-(2×1), with one X on each dimer atom; the site: 1; the bond: to *Ge (a back bond); the atom's end groups: X₂; the atom's bonds to the solid: 2; the earlier steps: 1 × X₂)", "what_changes": "the halogen X", "here": "Cl"}], "method": {"slab": "The slab was cut from the bulk crystal, with 7 atomic layers and an H-capped back. The lowest 2 layers and their H are held. For this record DFT relaxed all but the 32 held atoms of the slab's 82 (Ge₅₆H₁₆Cl₁₀), in a periodic cell of 11.31 by 11.31 Å at 90° (1.28 nm²) that is 27.5 Å high.", "dft": "Plane-wave PAW DFT, with a cutoff of 510 eV (around which the plane waves fade out), a 2×2 mesh of k-points shifted from Γ by 0.5 and 0.5 of a step, Gaussian smearing of 0.01 eV and a dipole correction. Each gas is one molecule in a box, at the same cutoff. Structures were converged on r²SCAN+rVV10's own forces, to 0.03 eV/Å unless a doubt says otherwise, by our optimiser, in which a learned potential only chooses the next point. Each energy is then a single point with a search for lower electronic states, magnetic ones included. The values in HSE06-D3(BJ), rev-vdW-DF2 and RPBE are such single points on r²SCAN+rVV10's structures, and not those methods' own minima or saddles. RPBE has no dispersion term, so can put a state that dispersion binds, as it does a large adsorbed molecule, far too high.", "search": "Paths were searched with the potential PET-MAD (PET-MAD-S 1.6, learned from r²SCAN without spin), with D3(BJ) added. From 2 choices of reacting atoms it relaxed 112 poses with the bonds half made, tried to climb from 21 of them to saddles, and drove the bonds from 26 other starts, and found 3 paths, repeats included. 5 of the lowest paths were then tried in DFT. The record gives one that runs downhill from the gas if there is one, and otherwise the lowest, preferring those without side reactions. Each saddle has a negative curvature in DFT, and was followed down on both sides. A lower path, or another reaction altogether, may exist. Any barrier between the gas and the path's start wasn't searched for in DFT. Beside those counts, a second search from 36 new starts, with another learned potential, offered DFT two further paths. The path that is given came from it. The lowest product was also sought by a second search, from new starts.", "clusters": "A value “on a cluster” is the slab's in HSE06-D3(BJ), plus the named method's less HSE06-D3(BJ)'s on H13Cl3Ge6, which is cut from each structure around the reacting atoms, with H on its 12 cut bonds. A gas is its own cluster. Those runs are the DFT code's, all-electron and scalar-relativistic, with the functionals in x2c-TZVPPall with added diffuse functions, and with no counterpoise correction. Whatever the cluster leaves out, such as most of a molecule's binding by dispersion, stays the hybrid's. As a test of the cut, the change from r²SCAN+rVV10 to HSE06-D3(BJ) in the barrier differs by 0.01 eV between cluster and slab, or 1% of that value.", "zero_point_terms": "They are harmonic, from the vibrations of 10 atoms at and around the reacting bonds, with all the others held.", "warnings": "The optimiser's points go through the program's interface for dynamics, which can warn of a trajectory's energy whenever the search jumps to an unrelated structure. A real change of electronic state at a given structure shows against its single point, and is then listed as a doubt."}, "known_errors": ["Where 17 saddles from the same search were set against experiments, mostly for small molecules on silicon and metals, r²SCAN+rVV10's energy from the gas was off by 0.38 eV on average (70% of their mean size), and too low in 16. Against seven measured activation energies of eliminations from silanes, halodisilanes and germanes in the gas, r²SCAN+rVV10 with zero-point terms was off by 0.18 eV on average (8%), and missed our mark on the changes between like reactions (0.28 eV off, or about 100% of their mean size). On those molecules ωB97M-V (7%) and CCSD(T) (5%) met our marks. The highest step of one atom's removal didn't predict the measured activation energies of eight whole etches of Si and SiO₂, and missed our mark. Three of those, all by halogens or their atoms, had a stage for which no path to a stable product was found, and the other five were off by 0.8 eV on average (about 80%).", "In a random 44 steps with a whole barrier, a harder search from another seed moved that by a mean 0.04 eV (3%), and lowered no highest saddle by over 0.05 eV, but in two it found only a barrier 0.3 or 0.5 eV (5 or 48%) higher. Of eight with a partial or stray path, it lowered one by 1.05 eV (75% of those barriers' mean). Of 11 with no barrier, it gave a saddle in one. ", "Energies are electronic ones, extrapolated to no smearing, with no zero-point, thermal or entropy terms and no spin–orbit coupling. They hold for this slab and coverage, and the slab's size wasn't varied for this case.", "A surface that earlier steps prepared may not be in its lowest form. "], "doubts": ["Some of these results are doubtful; see the notes after them."], "reacting_bonds": {"mechanism_searched": "The reacting Ge atom gains Cl, and the Ge atom from which it parts gains H.", "site_and_mechanism": "directly", "bonds_to_form": ["Ge49–Cl83", "Ge41–H84"], "bonds_to_break": ["Cl83–H84", "Ge49–Ge41"]}, "outcome": "One saddle was found on the path.", "values": [{"quantity": "barrier", "definition": "The energy of the saddle less that of the path's start.", "eV": {"r²SCAN+rVV10": 1.05, "HSE06-D3(BJ)": 1.15, "rev-vdW-DF2": 0.82, "RPBE": 1.11, "ωB97M-V on a cluster": 1.24}, "agreement": "The slab's 3 methods with dispersion span 0.33 eV, or 31% of r²SCAN+rVV10's value.", "zero_point_term_to_add_eV": {"r²SCAN+rVV10": -0.02}}, {"quantity": "saddle's energy from the gas", "definition": "The energy of the saddle less that of the reactants apart. It's negative where the saddle lies below the gas's level.", "eV": {"r²SCAN+rVV10": 0.9, "HSE06-D3(BJ)": 0.98, "rev-vdW-DF2": 0.68, "RPBE": 1.18, "ωB97M-V on a cluster": 1.09}, "agreement": "The slab's 3 methods with dispersion agree on the sign, and span 0.30 eV, or 33% of r²SCAN+rVV10's value. RPBE, without dispersion, has the same sign as r²SCAN+rVV10.", "zero_point_term_to_add_eV": {"r²SCAN+rVV10": 0.01}}, {"quantity": "reverse barrier", "definition": "The energy of the saddle less that of the path's end.", "eV": {"r²SCAN+rVV10": 1.48, "HSE06-D3(BJ)": 1.49, "rev-vdW-DF2": 1.06, "RPBE": 1.04, "ωB97M-V on a cluster": 1.69}, "agreement": "The slab's 3 methods with dispersion span 0.43 eV, or 29% of r²SCAN+rVV10's value.", "zero_point_term_to_add_eV": {"r²SCAN+rVV10": -0.05}}, {"quantity": "largest rise", "definition": "Each method's own largest rise from one state to a later one, between the reactants and the products, among the states that it calculated. In r²SCAN+rVV10 it's from the path's start to the saddle.", "eV": {"r²SCAN+rVV10": 1.05, "HSE06-D3(BJ)": 1.15, "rev-vdW-DF2": 0.82, "RPBE": 1.18, "ωB97M-V on a cluster": 1.24}, "agreement": "The slab's 3 methods with dispersion span 0.33 eV, or 31% of r²SCAN+rVV10's value.", "zero_point_term_to_add_eV": {"r²SCAN+rVV10": -0.02}}, {"quantity": "adsorption energy", "definition": "The energy of the path's start less that of the reactants apart. It's negative where the gas binds, before it reacts. Only places near the reacting sites were searched.", "eV": {"r²SCAN+rVV10": -0.15, "HSE06-D3(BJ)": -0.17, "rev-vdW-DF2": -0.14, "RPBE": 0.07, "ωB97M-V on a cluster": -0.15}, "agreement": "The slab's 3 methods with dispersion agree on the sign, and span 0.03 eV, or 20% of r²SCAN+rVV10's value. RPBE, without dispersion, has the opposite sign to r²SCAN+rVV10.", "zero_point_term_to_add_eV": {"r²SCAN+rVV10": 0.03}}, {"quantity": "reaction energy", "definition": "The energy of the path's end less that of the reactants apart. It's negative where the step releases energy. The product is the minimum in which this path ends, and may not be the lowest.", "eV": {"r²SCAN+rVV10": -0.58, "HSE06-D3(BJ)": -0.51, "rev-vdW-DF2": -0.38, "RPBE": 0.13, "ωB97M-V on a cluster": -0.6}, "agreement": "The slab's 3 methods with dispersion agree on the sign, and span 0.20 eV, or 34% of r²SCAN+rVV10's value. RPBE, without dispersion, has the opposite sign to r²SCAN+rVV10.", "zero_point_term_to_add_eV": {"r²SCAN+rVV10": 0.06}}], "rate_constants": {"about": "log₁₀ of rates in s⁻¹ over one saddle at one site, by harmonic transition-state theory. Each takes its method's energies, and r²SCAN+rVV10's quantum vibrations of the atoms that the zero-point terms cover, with those under 50 cm⁻¹ raised to that. The spread is that of the methods with dispersion. It isn't the whole error, since tunnelling, other paths, anharmonic motion and the other atoms' entropy are left out. None is given where a barrier is too low for the theory, or from a molecule that the method binds by under 3kT. They haven't been checked against measurements, and aren't rates of growth or etching.", "tables": [{"of": "From the gas over the saddle. It's for a free site and an ideal gas at 1 Torr, and holds while adsorbed molecules mostly desorb again. None is given where they would mostly fill the site.", "rates": [{"celsius": 25, "log10_per_second": {"r²SCAN+rVV10": -12.3, "HSE06-D3(BJ)": -13.7, "rev-vdW-DF2": -8.6, "RPBE": -17.0, "ωB97M-V on a cluster": -15.4}, "spread_in_decades": 6.8}, {"celsius": 250, "log10_per_second": {"r²SCAN+rVV10": -5.6, "HSE06-D3(BJ)": -6.4, "rev-vdW-DF2": -3.5, "RPBE": -8.2, "ωB97M-V on a cluster": -7.4}, "spread_in_decades": 3.9}, {"celsius": 600, "log10_per_second": {"r²SCAN+rVV10": -1.9, "HSE06-D3(BJ)": -2.3, "rev-vdW-DF2": -0.6, "RPBE": -3.5, "ωB97M-V on a cluster": -2.9}, "spread_in_decades": 2.3}]}, {"of": "From the path's start over the saddle. The molecule can desorb instead, so this doesn't rank gases by how readily they react.", "rates": [{"celsius": 25, "log10_per_second": {"r²SCAN+rVV10": -5.5, "HSE06-D3(BJ)": -7.3, "rev-vdW-DF2": -1.7, "RPBE": null, "ωB97M-V on a cluster": -8.8}, "spread_in_decades": 7.1}, {"celsius": 250, "log10_per_second": {"r²SCAN+rVV10": null, "HSE06-D3(BJ)": 0.9, "rev-vdW-DF2": null, "RPBE": null, "ωB97M-V on a cluster": null}}]}, {"of": "Backwards from the path's end over the saddle.", "rates": [{"celsius": 25, "log10_per_second": {"r²SCAN+rVV10": -10.7, "HSE06-D3(BJ)": -11.0, "rev-vdW-DF2": -3.7, "RPBE": -3.4, "ωB97M-V on a cluster": -14.3}, "spread_in_decades": 10.6}, {"celsius": 250, "log10_per_second": {"r²SCAN+rVV10": 0.0, "HSE06-D3(BJ)": -0.2, "rev-vdW-DF2": 3.9, "RPBE": 4.1, "ωB97M-V on a cluster": -2.1}, "spread_in_decades": 6.0}, {"celsius": 600, "log10_per_second": {"r²SCAN+rVV10": 5.7, "HSE06-D3(BJ)": 5.6, "rev-vdW-DF2": 8.1, "RPBE": 8.2, "ωB97M-V on a cluster": 4.5}, "spread_in_decades": 3.6}]}]}, "notes": ["A separate search over sites and conformers found no product of this equation alone that lies more than 0.05 eV below this path's."], "states": {"about": "All of these are r²SCAN+rVV10's, unless a key names another method. An atom's number is its place in the cell, and a bonded neighbour is any atom within about 1.3 times the sum of the covalent radii, which at a saddle can be a mere contact. Energies count from the surface before the step, with any arriving gas far away. An imaginary wavenumber is from DFT's curvature along a direction that the optimiser's model gave, so its size is a lower limit. Stiff vibrations are the harmonic ones above 1300 cm⁻¹, of the atoms around the reacting bonds alone. Bader's charges are left out where their basins were doubtful, and on a slab with covalent bonds between like atoms, where their signs can mislead. Löwdin's are on another scale, and are too positive by the electrons that their orbitals miss, as their mean shows. A slab's gap and edges are those of the whole thin slab at its k-points, surface states and underside included, so they aren't the material's own. Those points omit Γ, so they can overstate even the slab's gap, and serve only to compare states. Where a molecule has no bound empty level, its LUMO is a state of its box. The dipole is the whole cell's, and is positive where its positive end is on top.", "in_order": [{"state": "the surface before the step", "is": "a minimum", "lengths_Å": {"Ge49–Ge41": 2.51}, "bonded_neighbours_Å": {"Ge41": "Ge36 2.44, Ge56 2.46, Ge49 2.51, Ge33 2.52", "Ge49": "Cl73 2.14, Cl81 2.22, Ge42 2.41, Ge41 2.51"}, "loewdin_charges_e": {"Ge41": 0.01, "Ge49": 0.54, "mean of all atoms": 0.03}, "gap_eV": {"r²SCAN+rVV10": 1.29, "HSE06-D3(BJ)": 1.71}, "band_edges_from_the_vacuum_eV": {"r²SCAN+rVV10": {"highest_filled": -6.42, "lowest_empty": -5.13}, "HSE06-D3(BJ)": {"highest_filled": -6.68, "lowest_empty": -4.97}}, "dipole_e_Å": -1.14}, {"state": "the arriving gas", "is": "a molecule of HCl", "lengths_Å": {"Cl83–H84": 1.28}, "stiff_vibrations_per_cm": [2972], "bonded_neighbours_Å": {"Cl83": "H84 1.28", "H84": "Cl83 1.28"}, "loewdin_charges_e": {"Cl83": -0.19, "H84": 0.28, "mean of all atoms": 0.05}, "homo_lumo_gap_eV": {"r²SCAN+rVV10": 7.77, "HSE06-D3(BJ)": 8.29}}, {"state": "the path's start", "is": "a minimum", "energy_eV": -0.15, "lengths_Å": {"Ge49–Cl83": 4.57, "Ge41–H84": 4.72, "Cl83–H84": 1.28, "Ge49–Ge41": 2.51}, "stiff_vibrations_per_cm": [2885], "bonded_neighbours_Å": {"Ge41": "Ge36 2.44, Ge56 2.46, Ge49 2.51, Ge33 2.53", "Ge49": "Cl73 2.14, Cl81 2.21, Ge42 2.41, Ge41 2.51", "Cl83": "H84 1.28", "H84": "Cl83 1.28"}, "loewdin_charges_e": {"Ge41": 0.01, "Ge49": 0.53, "Cl83": -0.2, "H84": 0.25, "mean of all atoms": 0.03}, "gap_eV": {"r²SCAN+rVV10": 1.29, "HSE06-D3(BJ)": 1.71}, "dipole_e_Å": -1.31}, {"state": "the saddle", "is": "a saddle", "energy_eV": 0.9, "lengths_Å": {"Ge49–Cl83": 2.53, "Ge41–H84": 2.53, "Cl83–H84": 1.32, "Ge49–Ge41": 3.73}, "angles_deg": {"H84–Cl83–Ge49": 93, "Ge41–Ge49–Cl83": 69, "Cl83–H84–Ge41": 145, "Ge49–Ge41–H84": 51}, "imaginary_wavenumber_per_cm": 255, "stiff_vibrations_per_cm": [2454], "bonded_neighbours_Å": {"Ge41": "Ge33 2.47, Ge56 2.48, Ge36 2.50", "Ge49": "Cl81 2.15, Cl73 2.16, Cl83 2.53, Ge42 2.57", "Cl83": "H84 1.32, Ge49 2.53", "H84": "Cl83 1.32"}, "loewdin_charges_e": {"Ge41": -0.21, "Ge49": 0.62, "Cl83": 0.06, "H84": 0.25, "mean of all atoms": 0.03}, "gap_eV": {"r²SCAN+rVV10": 0.73, "HSE06-D3(BJ)": 1.05}, "dipole_e_Å": -0.92}, {"state": "the path's end", "is": "a minimum", "energy_eV": -0.58, "lengths_Å": {"Ge49–Cl83": 2.15, "Ge41–H84": 1.53, "Cl83–H84": 2.76, "Ge49–Ge41": 4.1}, "stiff_vibrations_per_cm": [2099], "bonded_neighbours_Å": {"Ge41": "H84 1.53, Ge33 2.42, Ge36 2.43, Ge56 2.43", "Ge49": "Cl81 2.14, Cl83 2.15, Cl73 2.16, Ge42 2.51", "Cl83": "Ge49 2.15", "H84": "Ge41 1.53"}, "loewdin_charges_e": {"Ge41": 0.1, "Ge49": 0.74, "Cl83": -0.19, "H84": -0.04, "mean of all atoms": 0.03}, "gap_eV": {"r²SCAN+rVV10": 1.41, "HSE06-D3(BJ)": 1.82}, "dipole_e_Å": -1.16}]}, "structures": {"about": "Positions in Å of the reacting groups and the atoms that hold them, with the vacuum along +z. The minima and saddles are r²SCAN+rVV10's. The slab is periodic in its plane, so two bonded atoms may be printed a cell apart.", "the path's start": "Ge33 2.88 5.61 12.77; Ge36 5.73 2.79 12.50; Ge41 4.45 4.14 14.09; Ge42 7.14 7.23 13.89; Ge49 5.92 5.74 15.34; Ge56 3.43 2.26 15.30; Cl73 4.38 6.65 16.51; Cl81 7.56 5.67 16.83; Cl83 4.98 4.75 19.71; H84 4.33 4.09 18.82", "the saddle": "Ge33 2.87 5.54 12.68; Ge36 5.62 2.94 12.55; Ge41 4.53 4.49 14.17; Ge42 7.24 7.14 14.12; Ge49 6.45 6.66 16.52; Ge56 3.39 2.49 15.09; Cl73 5.75 8.66 16.93; Cl81 7.77 6.29 18.19; Cl83 4.47 5.61 17.69; H84 4.16 4.86 16.65", "the path's end": "Ge33 2.79 5.66 12.60; Ge36 5.65 2.81 12.40; Ge41 4.30 4.22 13.84; Ge42 7.18 7.12 14.24; Ge49 6.14 6.75 16.49; Ge56 3.38 2.44 15.21; Cl73 5.77 8.86 16.79; Cl81 7.37 6.29 18.18; Cl83 4.24 5.82 16.85; H84 5.36 5.17 14.41"}, "notes_on_the_results": {"doubts": ["The layer is crowded, with a Cl of the reacting atom 2.97 Å from another atom's, and the energies include that strain or its relief.", "Another proposed path, which might be lower, came to nothing in DFT. It reacted in another way first."]}, "run_times": ["search for the lowest product with the learned potential PET-MAD and D3(BJ), 2 runs (82 to 84 atoms): 131 to 235 s each on 16 vCPUs (AMD EPYC).", "r²SCAN+rVV10 relaxation, with the learned potential PET-MAD choosing the steps, 7 runs (80 to 84 atoms): 46 to 148 s each on 16 vCPUs (AMD EPYC, Intel Xeon).", "r²SCAN+rVV10 single point, with a search for lower electronic states, 10 runs (80 to 84 atoms): 87 to 316 s each on 16 vCPUs (AMD EPYC, Intel Xeon).", "r²SCAN+rVV10 relaxation of a molecule in the DFT code, with the learned potential PET-MAD choosing the steps, 2 runs (2 atoms): 10 to 11 s each on 8 vCPUs (AMD EPYC).", "r²SCAN+rVV10 single point of a molecule in the DFT code, with a search for lower electronic states, 2 runs (2 atoms): 13 to 14 s each on 8 vCPUs (AMD EPYC).", "relaxations with the learned potential PET-MAD and D3(BJ) (82 atoms): 156 s on 8 vCPUs (AMD EPYC).", "search for the step's paths with the learned potential PET-MAD and D3(BJ) (84 atoms): 4,812 s on 16 vCPUs (AMD EPYC).", "starts for a second search with the learned potential PET-MAD and D3(BJ) (84 atoms): 235 s on 8 vCPUs (AMD EPYC).", "searches for saddles and their ends with a learned potential, and not DFT (84 atoms): 22 s on one shared H100.", "single points on a second search's paths with the learned potential PET-MAD and D3(BJ) (84 atoms): 49 s on 4 vCPUs (AMD EPYC).", "r²SCAN+rVV10 search for saddles and their ends in the DFT code, with the learned potential PET-MAD choosing the steps (84 atoms): 8,878 s on 16 vCPUs (Intel Xeon).", "first guesses at the step's saddles with the learned potential PET-MAD and D3(BJ) (84 atoms): 169 s on 16 vCPUs (Intel Xeon).", "relaxations with a learned potential, and not DFT (84 atoms): 45 s on one shared H100.", "checks of the proposed structures with the learned potential PET-MAD and D3(BJ) (84 atoms): 20 s on 8 vCPUs (Intel Xeon).", "rev-vdW-DF2 single point of a molecule in the DFT code, with a search for lower electronic states (2 atoms): 8 s on 8 vCPUs (AMD EPYC).", "RPBE single point of a molecule in the DFT code, with a search for lower electronic states (2 atoms): 5 s on 8 vCPUs (AMD EPYC).", "HSE06-D3(BJ) single point of a molecule in the DFT code, with a search for lower electronic states (2 atoms): 11 s on 8 vCPUs (AMD EPYC).", "rev-vdW-DF2 single point, with a search for lower electronic states (82 atoms): 107 s on 16 vCPUs (AMD EPYC).", "RPBE single point, with a search for lower electronic states (82 atoms): 56 s on 16 vCPUs (AMD EPYC).", "HSE06-D3(BJ) single point, with a search for lower electronic states (82 atoms): 22 s on one H200.", "rev-vdW-DF2 single points on 3 structures in the DFT code, with a search for lower electronic states (84 atoms): 262 s on 16 vCPUs (AMD EPYC).", "RPBE single points on 3 structures in the DFT code, with a search for lower electronic states (84 atoms): 436 s on 16 vCPUs (AMD EPYC).", "HSE06-D3(BJ) single points on 3 structures in the DFT code, with a search for lower electronic states (84 atoms): 55 s on one H200.", "r²SCAN+rVV10 force constants by finite differences in the DFT code, 4 runs (82 to 84 atoms): 661 to 1,217 s each on 16 vCPUs (AMD EPYC).", "r²SCAN+rVV10 force constants by finite differences in the DFT code (2 atoms): 21 s on 8 vCPUs (AMD EPYC).", "single points of a molecule or a capped cluster in HSE06-D3(BJ), ωB97M-V, r²SCAN+rVV10, in a triple-zeta basis, in the DFT code, 5 runs (2 to 22 atoms): 4 to 89 s each on 8 vCPUs (AMD EPYC, Intel Xeon)."]}